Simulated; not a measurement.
{"formula": "ZrCuGa2", "space_group": "P4/mmm", "property": "surface energy and work function", "of": {"face": "(1 0 0)", "terminations": ["CuGa, with ZrGa at 2.01 Å beneath it as cut", "ZrGa, with CuGa at 2.01 Å beneath it as cut"]}, "method": {"name": "r²SCAN on a slab", "program": "dft", "known_error": "In our r²SCAN tests, work functions were 0.2 eV too low on average and up to 0.7 (37 faces of 16 crystals), and five elements' mean surface energies within 21% of measurement; compounds' are untested."}, "notes": ["The surface stress is rough: in our test on one face of a metal, it went from 0.8 to 1.9 N/m with the mesh and the thickness.", "The cut breaks 12.6 Cu–Ga (2.82 Å), 12.6 Ga–Ga (2.85 Å), 12.6 Zr–Cu (2.85 Å) and 12.6 Zr–Ga (2.82 Å) bonds per nm², for the two new faces together.", "The slab's two sides differ, so its energy and stress are their means, and any pair of numbers is in the order of the terminations.", "The slab is bare and stoichiometric. A learned potential (PET-OMat) chose its cut and starting positions, from which r²SCAN relaxed it, with its middle held. A reconstruction may have been missed, and no other thickness was tried."], "structure": {"cell": {"a": 4.025, "c": 3.948}, "sites": [["Zr", "1a", 0, 0, 0], ["Cu", "1c", 0.5, 0.5, 0], ["Ga", "2e", 0, 0.5, 0.5]], "relaxed_in": "r²SCAN", "starting_structure": "a calculated one from the Alexandria database", "slab": {"atoms": 16, "thickness_A": 16.1, "surface_cell": {"a": 3.95, "b": 4.03, "gamma": 90.0}}}, "values": {"mean_surface_energy_J_per_m2": 1.64, "work_function_eV": [4.19, 3.69], "mean_tensile_surface_stress_averaged_over_directions_N_per_m": 1.6, "outer_atoms_move_out_from_slab_middle_A": [{"Cu": -0.13, "Ga": -0.01}, {"Zr": -0.02, "Ga": -0.05}]}, "ground_state": {"method": "r²SCAN", "program": "dft", "energy_above_hull_meV_per_atom": 23, "magnetic_order": "none"}, "run_times": {"this_property": ["The learned potential PET-OMat, first guess at the structure, which DFT may not use (4 atoms): 16 s on 4 vCPUs (AMD EPYC).", "The learned potential PET-OMat, screening and relaxations of candidate slabs, 3 runs (at most 112 atoms): from 22 s (1 face) to 1.9 min (13 faces) on 16 vCPUs, summing to 2.6 min.", "r²SCAN relaxation in a fixed cell, 3 runs (cell with vacuum): from 31 s (16 atoms, 81 k-points, 6 steps) to 79 s (32 atoms, 45 k-points, 7 steps) on 16 vCPUs (Intel Xeon), summing to 2.5 min.", "r²SCAN relaxation in a fixed cell (16 atoms, 90 k-points, cell with vacuum, 5 steps): 59 s on 4 vCPUs (Intel Xeon 6975P-C).", "r²SCAN single point, 3 runs: from 16 s (8 atoms, 1,666 k-points) to 86 s (32 atoms, 98 k-points, cell with vacuum) on 16 vCPUs (Intel Xeon), summing to 2.2 min.", "r²SCAN single point, 5 runs: from 15 s (4 atoms, 3,332 k-points) to 93 s (16 atoms, 196 k-points, cell with vacuum) on 4 vCPUs, summing to 4.1 min.", "Together these used 2.3 vCPU-hours.", "These runs were for 4 cuts of its faces together."]}}